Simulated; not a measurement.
{"formula": "SrCaSn", "space_group": "Pnma", "property": "point defect", "of": {"defect": "Sb on Sn's site"}, "method": {"name": "HSE06 supercell at one k-point, with the atoms held where r²SCAN left them after a search in PBEsol, and corrected for its size", "program": "VASP 6.6.1, with our DFT code for the band gap and the permittivities, and pydefect 0.10.1 for the correction"}, "notes": ["Charges from +1 to −1 were calculated, in a supercell of 48 atoms whose images lie 12.8 Å apart. There, at one mean-value k-point, away from Γ, VASP relaxed ten defect structures with PBEsol, and then, with r²SCAN, the best at each charge that the defect held. A relaxation stops, often at its first step in the second functional, once it is predicted to gain under 4 meV more in the first or 8 meV in the second, and that gain is counted. One that runs out of steps may have up to 50 meV left. The size correction (after Kumagai and Oba) uses a static permittivity of 22 to 23 by axis.", "Only the nearest neighbours are listed, so longer bonds may be left out.", "A shallow level's depth isn't the hybrid's own, since the model takes its mass and permittivity from the study in r²SCAN."], "caution": "Some of these results are doubtful; see the notes after them.", "values": {"host_band_gap_eV": 0.67, "stable_charges": [1, 0], "transition_levels": [{"charges": "+1/0", "above_valence_band_eV": 0.67, "below_conduction_band_eV": 0.0, "kind": "shallow donor"}]}, "structure": {"cell": {"a": 8.455, "b": 5.17, "c": 9.609}, "sites": [["Sr", "4c", 0.0211, 0.25, 0.1821], ["Ca", "4c", 0.1488, 0.25, 0.5714], ["Sn", "4c", 0.2652, 0.25, 0.8916]], "relaxed_in": "r²SCAN", "starting_structure": "a measured one from the Crystallography Open Database"}, "ground_state": {"method": "r²SCAN", "program": "our DFT code", "energy_above_hull_meV_per_atom": 0, "magnetic_order": "none"}, "notes_on_the_results": {"notes": ["VASP then ran HSE06 on two of the defect's structures and on the perfect cell, with the atoms held. Those are the states that were stable in r²SCAN or might become so, and the hybrid hasn't tested any other charge. The valence-band top is the perfect cell's highest level, moved by r²SCAN's step from its k-point to the true top, and the gap of 0.7 eV is HSE06's by our DFT code. These values leave out spin–orbit coupling, which narrows the ground state's gap by 0.04 eV.", "As the Fermi level rises through the gap, the defect's charge goes from +1 to 0. (+1/0) is shallow: no deeper state of its electron was found, and a hydrogen-like model with a calculated band mass of 0.27 free-electron masses binds it by under 0.01 eV. No negative state was found to be stable in the gap.", "Counting from the valence-band top, the study from r²SCAN's energies, in the same gap, has (+1/0) shallow, under 0.01 eV from the conduction-band bottom by a hydrogen-like model.", "At a charge of +1, it has 4 Ca at 3.21 to 3.28 Å and 5 Sr at 3.51 to 3.80 Å, where Sn had 4 Ca at 3.19 to 3.26 Å and 5 Sr at 3.47 to 3.74 Å.", "In HSE06 some of the charge is in a band at a charge of 0, so that state is left out.", "At a charge of −1 the extra electrons spread widely from each of the search's usual starting structures that settled in PBEsol, whose conduction band lies too low. So four distorted starting structures were relaxed again at a k-point where that band lies 0.21 eV higher. None gave a settled structure with those electrons localised in the gap. A DX centre isn't ruled out.", "These further numbers aren't settled. A state at a charge of 0 isn't counted, since some of the charge is in a band. If it is counted, then by HSE06's own states, at +1 and 0, (+1/0) lies 0.26 eV inside the conduction band. The energy of so spread an electron depends on the cell. At its one k-point, the perfect crystal's lowest empty level lies 0.44 eV above the conduction-band bottom, and the electron gains up to 0.08 eV by exchange with itself.", "The remaining notes are on the crystal's structure and ground state.", "At its size, the gap in r²SCAN is typically 20 to 40% too narrow, by our tests, and can be under half the real one."], "on_the_method": {"known_error": "Twenty donors' levels were 0.13 eV from measured ones on average, but the eight deeper than 0.1 eV were 0.3 off and the worst 1.2."}}, "run_times": {"this_property": ["Our DFT code, r²SCAN single point, 2 runs (12 atoms): 11 s (24 k-points) and 19 s (90 k-points) on 4 vCPUs (AMD EPYC).", "Our DFT code, HSE06 single point with band energies (12 atoms, 54 k-points, bands at 4 k-points): 2.5 min on 32 vCPUs (AMD EPYC).", "Our DFT code, r²SCAN single point with band energies (12 atoms, 54 k-points, bands at 4 k-points): 13 s on 4 vCPUs (AMD EPYC).", "Our DFT code, r²SCAN DFPT Γ-point phonons, permittivity and Born charges with their ground state (12 atoms, 90 k-points, further k-points of its own for the field's response): 2.3 min on 16 vCPUs (AMD EPYC).", "pydefect, finite-size charge corrections, 10 runs: 2 to 3 s each on 4 vCPUs (AMD EPYC), summing to 22 s.", "Its runs, timed or not, include those on the perfect crystal, and the semilocal search for the defect's structures."]}}